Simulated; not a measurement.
{"property": "core-level binding energies and their shifts (XPS)", "surface": "bare RuAl(110)", "species": "CF (carbon monofluoride), adsorbed whole. Its C is bonded to 2 Ru of the surface.", "structure_from": "r²SCAN+rVV10 in our DFT code relaxed it, after a search with a learned potential. It's the lowest structure found in which the adsorbate stays whole, but the search also met a lower product of a reaction. In that functional it lies at -5.39 eV from the clean slab and the free adsorbate.", "series": ["Core levels after adsorption of CFx on bare RuAl(110), changing the number of F", "Core levels after adsorption of CF on bare silicides and aluminides, changing the compound"], "slab": "The slab was cut from the bulk crystal, with 4 atomic layers. The lowest 2 are held at the bulk's places. Here its cell has 32 Ru, 32 Al, C and F in all, on 1.00 nm², which makes 1.00 of the added species per nm².", "definition": "A binding energy is the energy that takes one electron out of that atom's core shell, with the other electrons relaxed and the nuclei held, as in the main line of an X-ray photoelectron spectrum (XPS). It counts from the Fermi level. For a shift from a gas, the clean face's work function is added. A shift is this line less the other, so that a positive one is a higher binding energy. Its initial-state part is the change in the depth of the shell's Kohn–Sham level without a hole, and its final-state part is the rest, which is negative where the hole is better screened. Satellites, multiplets and vibrations are left out.", "method": "Plane-wave PAW DFT in VASP 6.6.1, in r²SCAN, RPBE and PBEsol, all on that one structure, with a cutoff of 450 eV, real-space projectors, Gaussian smearing of 0.15 eV, a Γ-centred 3×3 mesh, and the Coulomb kernel cut off across the vacuum. The PAW files are Ru, Al_GW, C and F. Each energy is the difference of two self-consistent total energies, with and without the hole (ΔSCF). The hole is spherical and has no spin, and the rest of the core is frozen. The runs have no spin. The electron goes to the Fermi level. Our own classical correction, for a charge and its mirror image with the calculated dipole, takes out the repulsion of the hole's periodic images. Charges are Bader's, from critic2, and count the hole's own. They're only a rough guide to a shift, since a hole makes its atom's basin swell, and the border between two atoms of one element moves easily. So a species' gain of Bader electrons overstates what the hole draws from the slab, most of all where its atom is bonded to the surface. A bond here is a distance within about 0.4 Å of the sum of two covalent radii.", "scale": "The calculation gives only differences, so each functional is made to match one measured line of each element, which no shift depends on: C 1s at 290.84 eV in CH4 gas (as given by Wang and Chong, 2025); F 1s at 694.31 eV in HF gas (as given by Beach, 1985); Ru 3d5/2 at 280 eV from the Fermi level in ruthenium (as given by the X-Ray Data Booklet); Al 2p3/2 at 72.7 eV from the Fermi level in aluminium (as given by Preobrajenski et al., 2021).", "known_errors": "Our lab check was on faces of metals, clean and with atoms or small molecules. r²SCAN missed 19 measured shifts of the substrate's own top atoms by 0.07 eV on average, or 20% of their mean size (RPBE by 0.06 eV and PBEsol by 0.06 eV), and by 0.1 at most, and had the right sign in 15 of the 15 of 0.2 eV or more. It missed 34 binding energies by 0.20 eV on average, or 0.05% (RPBE by 0.26 eV and PBEsol by 0.27 eV), and by 0.7 at most. In a change of those from one species or surface to another it missed by 0.29 eV, or 23% of the changes' mean size. That met our own marks. It had no case like this one, with such a species on this sort of substrate, so these values' errors may be larger. The scale of Ru and Al is set in a metallic crystal, and carries over to other materials less well. On such scales r²SCAN's binding energies of gases were off from measurements by -0.1 to +0.1 eV for Sn, -1.2 to -0.3 eV for Ti, -1.1 to -0.3 eV for Cr, +0.3 to +0.4 eV for Fe and +0.2 to +0.9 eV for Co (at most 0.3%), and no other element was tested. A distance between such a line and another element's has that error too, and shifts between like compounds should be surer. On the molecules by which we chose the PAW files, r²SCAN's shifts differed on average from those of all-electron PySCF, whose whole core relaxes, by 0.05 eV for C (1%; 10 molecules; 0.03 eV in the final-state part alone), 0.03 eV for F (3%; 8 molecules; 0.01 eV in the final-state part alone), 0.34 eV for Ru (5%; 3 molecules; 0.07 eV in the final-state part alone) and 0.15 eV for Al (6%; 6 molecules; 0.09 eV in the final-state part alone). In tests on Al, Cu or Ru, a line moved by 0.02 eV on average and 0.07 at most with the holes twice as far apart, at the same coverage (6 holes, in PBEsol); by 0.01 eV on average and 0.02 at most with a finer k-mesh (6 holes, in PBEsol); by 0.04 eV on average and 0.14 at most with a cutoff of 600 eV and exact projectors (6 holes, in r²SCAN). At the top of a tall species the holes' distance moved one by 0.11 eV. No thicker slab of a metal was tested. No shift of a surface species from a free molecule was checked against measurements, and such a one also has the error of the face's vacuum level. The lines are for this coverage, and include the field of the species in the other cells. In three PBEsol tests outside metals, a quarter of the coverage moved a line by 0.14 to 0.37 eV, or 14 to 27% of the species' change to the vacuum level. A line also depends on its structure: bonds 0.02 Å shorter moved one molecule's Hf 4f by 0.22 eV.", "substrate": {"about": "Its own lines are of a hole in a supercell of 128 atoms of the bulk crystal, at the slab's calculated lattice. The scales' crystals have lattices of their own, so even a pure metal's line can differ a little from the one that sets its scale.", "binding_energy_eV": {"Ru 3d5/2": {"r²SCAN": 278.67, "RPBE": 278.71, "PBEsol": 278.68}, "Al 2p3/2": {"r²SCAN": 71.62, "RPBE": 71.71, "PBEsol": 71.67}}, "clean_face's_work_function_eV": {"r²SCAN": 4.75, "RPBE": 4.58, "PBEsol": 4.8}, "work_function_with_the_species_in_r²SCAN_eV": 4.89}, "lines": [{"line": "C 1s", "atom": "C1", "which_is": "C in CF, bonded to F, and to 2 Ru of the surface", "atoms_like_it_with_itself": 1, "bond_lengths_ang": {"F": [1.33], "surface Ru": [1.92, 1.92]}, "height_over_the_clean_face's_outermost_heavy_atom_ang": 1.3, "binding_energy_eV": {"r²SCAN": 285.49, "RPBE": 285.48, "PBEsol": 285.67}, "shifts": [{"from": "free CH4's C bonded to 4 H", "eV": {"r²SCAN": -0.6, "RPBE": -0.78, "PBEsol": -0.37}, "initial-state_part_in_r²SCAN_eV": 4.4, "final-state_part_in_r²SCAN_eV": -5.0}], "in_r²SCAN": {"bader_charge_without_and_with_the_hole_e": [0.01, -0.45], "species'_gain_of_bader_electrons_with_the_hole": 1.17, "correction_for_the_hole's_images_already_included_eV": 0.0}}, {"line": "F 1s", "atom": "F2", "which_is": "F in CF, bonded to C", "atoms_like_it_with_itself": 1, "bond_lengths_ang": {"C": [1.33]}, "height_over_the_clean_face's_outermost_heavy_atom_ang": 2.6, "binding_energy_eV": {"r²SCAN": 685.98, "RPBE": 685.98, "PBEsol": 686.03}, "shifts": [{"from": "free HF's F bonded to H", "eV": {"r²SCAN": -3.58, "RPBE": -3.75, "PBEsol": -3.48}, "initial-state_part_in_r²SCAN_eV": 1.64, "final-state_part_in_r²SCAN_eV": -5.22}], "in_r²SCAN": {"bader_charge_without_and_with_the_hole_e": [-0.65, 0.0], "species'_gain_of_bader_electrons_with_the_hole": 0.81, "correction_for_the_hole's_images_already_included_eV": -0.03}}, {"line": "Ru 3d5/2", "atom": "Ru3", "which_is": "surface Ru bonded to 6 Al and 4 Ru, and to C of the species", "atoms_like_it_with_itself": 2, "bond_lengths_ang": {"Al": [2.6, 2.6, 2.62, 2.62, 2.64, 2.69], "Ru": [2.89, 3.0, 3.01, 3.02], "species C": [1.92]}, "height_over_the_clean_face's_outermost_heavy_atom_ang": 0.1, "binding_energy_eV": {"r²SCAN": 279.13, "RPBE": 279.13, "PBEsol": 279.09}, "shifts": [{"from": "the substrate's own line", "eV": {"r²SCAN": 0.46, "RPBE": 0.42, "PBEsol": 0.41}, "initial-state_part_in_r²SCAN_eV": 0.43, "final-state_part_in_r²SCAN_eV": 0.03}], "in_r²SCAN": {"bader_charge_without_and_with_the_hole_e": [-1.27, -1.24], "correction_for_the_hole's_images_already_included_eV": 0.0}}], "agreement_of_the_functionals": {"shifts_whose_sign_they_agree_on": 3, "shifts_whose_sign_they_disagree_on": 0, "their_mean_span": "0.24 eV, or 16% of the shifts' mean size"}, "clean_face's_top_atoms'_binding_energies_in_r²SCAN_eV": ["Ru bonded to 6 Al and 4 Ru, 0.0 Å deep: 278.53", "Ru bonded to 8 Al and 6 Ru, 2.1 Å deep: 278.81"], "structure": {"about": "In Å, with z along the outward normal. The atoms with lines are numbered, and the rest of the species and the slab's nearest atoms follow.", "cell_ang": [[11.907, 0.0, 0.0], [-5.954, 8.42, 0.0], [0.0, 0.0, 19.0]], "atoms": ["C1 0.00 0.00 0.00", "F2 0.00 0.00 1.33", "Ru3 1.50 0.00 -1.20", "Ru -1.50 0.00 -1.20", "Al 0.00 2.14 -1.29", "Al 0.01 -2.15 -1.29", "Al 2.97 -2.14 -1.28", "Al 2.97 2.14 -1.28", "Al 0.00 0.00 -3.37", "Al 3.01 0.00 -3.43", "Ru 4.39 0.00 -1.28", "Ru 1.49 2.10 -3.36", "Ru 1.48 -2.10 -3.36"]}, "run_times": ["the ground state of a slab in VASP, in PBEsol and then RPBE and then r²SCAN (66 atoms): 1,030 s on 16 vCPUs (Intel Xeon).", "a core hole of a slab in VASP, in PBEsol and then RPBE and then r²SCAN, 3 runs (66 atoms): 583 to 1,515 s each on 16 vCPUs (AMD EPYC)."]}